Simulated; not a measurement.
{"formula": "CsScMo2O8", "space_group": "P-3m1", "property": "elastic stiffness", "method": {"name": "r²SCAN, from the stresses under strains of about 1% with the atoms relaxed, at 0 K", "program": "dft", "known_error": "In our tests of r²SCAN on semiconductors and insulators without moments, the bulk modulus was typically 6% from the measured one (167 crystals), and the shear modulus 4%, mostly too high (57)."}, "notes": ["The constants are the independent ones, in Voigt's notation, with x along a and y in the plane of a and b.", "The first three moduli are a polycrystal's, as Hill's means of Reuss's and Voigt's bounds, and they give the sound speeds and the Debye temperature. The hydrostatic bulk modulus is a single crystal's, in the limit of zero pressure. The minimum conductivity is Cahill's estimate of what vibrations alone would carry in the same solid fully disordered, at high temperature, and isn't the crystal's.", "An elastically stable crystal can still have unstable vibrations.", "The remaining notes are on the crystal's structure and ground state.", "In a wide-gap oxide of Ti, V, Nb, Ta, Mo or W, the gap in r²SCAN is typically 0 to 15% below the measured edge of absorption, by our tests."], "caution": "Some of these results are doubtful; see the notes after them.", "structure": {"cell": {"a": 5.837, "c": 8.083}, "sites": [["Cs", "1a", 0, 0, 0], ["Sc", "1b", 0, 0, 0.5], ["Mo", "2d", "1/3", "2/3", 0.2777], ["O", "2d", "1/3", "2/3", 0.0646], ["O", "6i", 0.1662, 0.8338, 0.3464]], "relaxed_in": "r²SCAN", "starting_structure": "a calculated one from the Materials Cloud three-dimensional crystals database, as copied in the data set Massive Atomic Diversity"}, "values": {"bulk_modulus_GPa": 29.6, "shear_modulus_GPa": 19.2, "young_modulus_GPa": 47.3, "poisson_ratio": 0.23, "elastically_stable": true, "elastic_constants_GPa": {"C11": 85.8, "C12": 37.7, "C13": 12.8, "C33": 26.0, "C44": 16.7, "C14": 1.8}, "density_g_per_cm3": 3.47, "hydrostatic_bulk_modulus_GPa": 23.2, "bulk_modulus_bounds_GPa": [23.2, 36.0], "shear_modulus_bounds_GPa": [17.9, 20.4], "universal_anisotropy_index": 1.3, "bulk_over_shear_modulus": 1.55, "young_moduli_along_x_y_z_GPa": [66.7, 66.7, 23.3], "linear_compressibilities_along_x_y_z_per_TPa": [4.58, 4.58, 34.0], "longitudinal_sound_speed_km_per_s": 3.99, "transverse_sound_speed_km_per_s": 2.35, "mean_sound_speed_km_per_s": 2.61, "debye_temperature_K": 286, "minimum_lattice_thermal_conductivity_W_per_m_K": 0.66}, "ground_state": {"method": "r²SCAN", "program": "dft", "energy_above_hull_meV_per_atom": 0, "magnetic_order": "none"}, "notes_on_the_results": {"notes": ["The crystal is so anisotropic that its polycrystal's bulk modulus, and what follows from that, is only a rough guide."]}, "run_times": {"this_property": ["r²SCAN relaxation in a fixed cell for the elastic constants, 4 runs (12 atoms, 100 k-points): from 13 s (6 steps) to 22 s (5 steps) on 16 vCPUs (AMD EPYC), summing to 68 s.", "r²SCAN relaxation in a fixed cell for the elastic constants (12 atoms, 100 k-points, 2 steps): 13 s on 4 vCPUs (AMD EPYC).", "Together these used 19 vCPU-minutes."]}}